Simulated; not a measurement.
{"formula": "Na3Ca3AlSb4", "space_group": "P6_3mc", "property": "relaxed structure and formation energy", "method": {"name": "r²SCAN+rVV10", "program": "dft", "known_error": "On compounds with a large volume per atom in our tests, it missed measured formation enthalpies by 0.06 eV per atom and volumes by 1.7% on average. Its competing phases and elements may have used one too. Put on one zero, their energies agreed within 0.13 meV per atom in nine of ten, but about one magnetic run in fifty ended in another state."}, "notes": ["A learned potential took the relaxation's first steps, and DFT finished it. No distortion of lower symmetry was looked for, except any that an order of spins or orbitals brings, so the crystal may be unstable against one.", "The values with spin–orbit coupling rest on a further run, with no atom moved. All the others leave it out.", "The hull is built from a list of measured and predicted phases of these elements, in the same method. Most of those were relaxed by a learned potential and then loosely by DFT, which in a few left the potential's cell as it was.", "A label such as Sb1 counts that element's sites, in the structure's order.", "The formation energy is relative to bcc Na, fcc Ca, fcc Al and rhombohedral Sb.", "Our list of phases has no other structure of this formula, so none was compared.", "Without spin–orbit coupling, a narrow gap in r²SCAN+rVV10 of a compound of Sb, Te, Hg or Tl can be too wide as well as too narrow."], "values": {"formation_energy_eV_per_atom": -0.874, "energy_above_hull_meV_per_atom": 0, "cohesive_energy_eV_per_atom": 3.14, "band_gap_eV": 0.74, "gap_is_direct": true, "least_direct_gap_eV": 0.74, "density_g_per_cm3": 3.58, "volume_Å3_per_atom": 29.67, "magnetic_order": "none", "formation_energy_with_spin_orbit_eV_per_atom": -0.874, "band_gap_with_spin_orbit_eV": 0.64, "least_direct_gap_with_spin_orbit_eV": 0.64, "dimensions_of_bonding": 3, "is_polar": true, "nearest_neighbours_Å": {"Al–Sb": 2.65, "Na–Sb": 3.0, "Ca–Sb": 3.23}, "neighbours": {"Na": "4 Sb (2 at 3.00, 1 at 3.20 and 1 at 3.35 Å) and 4 Ca (2 at 3.55 and 2 at 3.87 Å)", "Ca": "6 Sb at 3.23 to 3.69 Å, 1 Al at 3.38 Å, 4 Na (2 at 3.55 and 2 at 3.87 Å) and 2 Ca at 3.86 Å [1 more Al at 3.80 Å]", "Al": "4 Sb (3 at 2.65 and 1 at 2.72 Å) and 3 Ca at 3.38 Å", "Sb1": "1 Al at 2.72 Å, 6 Ca (3 at 3.23 and 3 at 3.69 Å) and 3 Na at 3.35 Å", "Sb2": "1 Al at 2.65 Å, 3 Na (2 at 3.00 and 1 at 3.20 Å) and 4 Ca (2 at 3.24 and 2 at 3.43 Å)"}, "lowest_mixture_of_other_formulas": [{"formula": "Ca14AlSb11", "space_group": "I4_1/acd", "share_of_atoms": 0.506, "formation_energy_eV_per_atom": -1.201, "structure_is_from": "the Materials Project"}, {"formula": "Na7Al2Sb5", "space_group": "P2_1/m", "share_of_atoms": 0.307, "formation_energy_eV_per_atom": -0.508, "structure_is_from": "the Materials Project"}, {"formula": "Na3Sb", "space_group": "P6_3/mmc", "share_of_atoms": 0.159, "formation_energy_eV_per_atom": -0.56, "structure_is_from": "the Materials Project"}, {"formula": "Al", "share_of_atoms": 0.028}], "energy_above_that_mixture_meV_per_atom": -20}, "measured": ["Measured at 200 K: a = 10.012 Å and c = 7.604 Å (Wang et al., Inorganic Chemistry, 2015; COD 4342327). The relaxed volume is 1.1% smaller. In the measured cell, the relaxed fractional coordinates put every atom within 0.09 Å of its measured place.", "Measured: volume 30.01 Å³/atom (200 K, diffraction)."], "structure": {"cell": {"a": 9.974, "c": 7.578}, "sites": [["Na", "6c", 0.1409, 0.8591, 0], ["Ca", "6c", 0.4791, 0.5209, 0.3227], ["Al", "2b", "1/3", "2/3", 0.6973], ["Sb", "2b", "1/3", "2/3", 0.0556], ["Sb", "6c", 0.1874, 0.8126, 0.5913]], "relaxed_in": "r²SCAN+rVV10", "before_relaxation": {"source": "a measured one from the Crystallography Open Database", "space_group": "P6_3mc", "cell": {"a": 10.012, "c": 7.604}, "sites": [["Na", "6c", 0.1458, 0.8542, 0], ["Ca", "6c", 0.4801, 0.5199, 0.3191], ["Al", "2b", "1/3", "2/3", 0.6924], ["Sb", "2b", "1/3", "2/3", 0.049], ["Sb", "6c", 0.1871, 0.8129, 0.585]]}}, "notes_on_the_results": {"notes": ["The relaxed crystal is itself among the listed phases, one from the Materials Project, and the Materials Project or the COD lists a sample in its space group.", "No moments survive from a start with parallel spins.", "The band gap is direct, at Γ."]}, "run_times": {"relaxation_and_ground_state": ["r²SCAN+rVV10 single point, 2 runs (22 atoms): 31 s (36 k-points) and 46 s (3×3×3 k-mesh, spin-polarised) on 4 vCPUs (AMD EPYC).", "r²SCAN+rVV10 single point (22 atoms, 80 k-points): 15 s on 16 vCPUs (AMD EPYC).", "r²SCAN+rVV10 relaxation (22 atoms, 36 k-points, 5 steps): 25 s on 16 vCPUs (AMD EPYC).", "r²SCAN+rVV10 single point with band energies, 2 runs (22 atoms, 4×4×4 k-mesh): 16 s (bands at 3 k-points) and 37 s (bands at 40 k-points) on 16 vCPUs (AMD EPYC).", "r²SCAN+rVV10+SOC single point with band energies (22 atoms, 36 k-points, bands at 6 k-points): 50 s on 16 vCPUs (AMD EPYC).", "Together these used 43 vCPU-minutes."]}}